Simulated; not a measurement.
{"series": "Capture at the levels of B_Si–In_Si in silicon", "what_changes": "the charge", "about": "These values are gathered from the members' own records, and the series may have further members that aren't given here. A pair of members is compared in the methods that have both. The methods disagree on it if two put it in opposite orders, each by more than any stated margin, and it's otherwise too close to tell if one is within that margin. Signs are counted likewise. A percentage is null where the mean size is within the margin. Agreement between methods doesn't show that they're right.", "quantities": [{"quantity": "the level above the valence band, in eV", "methods_and_checks": ["DFT, in supercells of 120 to 224 sites, with the screened hybrid HSE06, r²SCAN with 1/ε∞ of exact exchange (DD-r²SCAN), the middle-range hybrid HISS and plain r²SCAN. Each has its own band edges and its own curves, along the line between the two charges' minima. A small v is a vacancy. HSE06's levels passed their lab check, missing 55 measured ones, mostly in Si, Ge and GaN, by 0.13 eV on average (10% of the gap), while HISS's and r²SCAN's failed it. HSE06's differences within a host missed by 0.14 eV, nearly their own mean size, its only three in oxides were about 0.4 eV too shallow, and no gate oxide or silicon nitride was checked."], "members": [{"member": "(0/-1)", "note": "Its own record has further notes.", "HSE06": 0.24, "DD-r²SCAN": 0.21, "HISS": 0.37}, {"member": "(-1/-2)", "note": "Its own record has further notes.", "HSE06": 0.62, "DD-r²SCAN": 0.64, "HISS": 0.82, "r²SCAN": 0.46}], "agreement": {"margin": 0.03, "all methods": {"on_each_member's_sign": {"disagree": 0}, "on_each_pair's_order": {"disagree": 0}}, "DD-r²SCAN against HSE06": {"on_each_member's_sign": {"disagree": 0}, "on_each_pair's_order": {"disagree": 0}, "mean_difference": -0.005, "mean_absolute_difference_as_percent_of_the_mean_size": 5.8, "mean_absolute_difference_in_changes_between_members_as_percent_of_their_mean_size": 13.2}, "HISS against HSE06": {"on_each_member's_sign": {"disagree": 0}, "on_each_pair's_order": {"disagree": 0}, "mean_difference": 0.165, "mean_absolute_difference_as_percent_of_the_mean_size": 38.4, "mean_absolute_difference_in_changes_between_members_as_percent_of_their_mean_size": 18.4}}}, {"quantity": "the mean of the two charges' relaxation energies, in eV", "methods_and_checks": ["DFT, in supercells of 120 to 224 sites, with the screened hybrid HSE06, r²SCAN with 1/ε∞ of exact exchange (DD-r²SCAN), the middle-range hybrid HISS and plain r²SCAN. Each has its own band edges and its own curves, along the line between the two charges' minima. A small v is a vacancy. These missed their lab check: 20 in HSE06, mostly in GaN, were too large by 0.17 eV on average (53% of their mean), as an offset and not a factor, though changes within a host were good to 28%."], "members": [{"member": "(0/-1)", "note": "Its own record has further notes.", "HSE06": 0.14, "DD-r²SCAN": 0.1, "HISS": 0.25}, {"member": "(-1/-2)", "note": "Its own record has further notes.", "HSE06": 0.15, "DD-r²SCAN": 0.15, "HISS": 0.21, "r²SCAN": 0.1}], "agreement": {"margin": 0.03, "all methods": {"on_each_member's_sign": {"disagree": 0}, "on_each_pair's_order": {"agree": 0}}, "DD-r²SCAN against HSE06": {"on_each_member's_sign": {"disagree": 0}, "on_each_pair's_order": {"agree": 0, "disagree": 0}, "mean_difference": -0.02, "mean_absolute_difference_as_percent_of_the_mean_size": 13.8, "mean_absolute_difference_in_changes_between_members_as_percent_of_their_mean_size": null}, "HISS against HSE06": {"on_each_member's_sign": {"disagree": 0}, "on_each_pair's_order": {"agree": 0, "disagree": 0}, "mean_difference": 0.085, "mean_absolute_difference_as_percent_of_the_mean_size": 58.6, "mean_absolute_difference_in_changes_between_members_as_percent_of_their_mean_size": null}}}, {"quantity": "the classical barrier to capturing a hole, in eV, where the level is in the gap and the curves give one under 2.5"}]}